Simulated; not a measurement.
{"formula": "Li5Ni4AlO10", "space_group": "P1", "property": "magnetic ground state among collinear orders", "method": {"name": "r²SCAN+U (U = 2.4 eV on Ni)", "program": "dft", "known_error": "On oxides and halides with a U in our tests, it told rightly whether a magnet has a net moment or is an antiferromagnet in 158 of 184, missed measured ordered moments by 0.3 μB on average, and gave an order to 10 of 11 that really have none. Its competing phases and elements may have used any of our builds. Put on one zero, their energies agreed within 0.13 meV per atom in nine of ten, but about one magnetic run in fifty ended in another state."}, "notes": ["The moments are spins alone, and a site's is that within a sphere whose radius is about 0.4 of its atom's shortest bond.", "A label such as Ni1 counts that element's sites, in the structure's order.", "In our tests on oxides, the gap in r²SCAN with a U missed measured ones by 0.5 eV on average, and was about as often too wide as too narrow."], "caution": "Some of these results are doubtful; see the notes after them.", "values": {"magnetic_order": "antiferromagnetic", "kind_of_order_is_decided_in_this_method": true, "net_moment_μB_per_formula_unit": 0.0, "site_moments_μB": {"Ni1": [0.98, -0.98], "Ni2": [0.97, -0.97], "Ni3": [0.98, -0.98], "Ni4": [0.99, -0.99], "O1": [0.14, -0.14], "O2": [0.15, -0.15], "O3": [0.11, -0.11], "O4": [0.11, -0.11], "O5": [0.15, -0.15], "O6": [0.08, -0.08], "O7": [0.09, -0.09], "O8": [0.03, -0.03], "O9": [0.03, -0.03], "O10": [0.16, -0.16]}, "list_of_orders": [{"order": "the ground state's order (spins opposed in none of the Ni2–Ni4 pairs at 2.77 Å, half of the Ni1–Ni2 pairs at 2.84 Å, all of the Ni2–Ni3 pairs at 4.89 Å, all of the Ni1–Ni4 pairs at 4.89 Å and all of the Ni1–Ni1 pairs at 4.95 Å)", "energy_meV_per_magnetic_atom": -4.0}, {"order": "spins opposed in none of the Ni2–Ni4 pairs at 2.77 Å, half of the Ni1–Ni2 pairs at 2.84 Å, none of the Ni2–Ni3 pairs at 4.89 Å, all of the Ni1–Ni4 pairs at 4.89 Å and all of the Ni1–Ni1 pairs at 4.95 Å", "energy_meV_per_magnetic_atom": -3.7}, {"order": "spins opposed in all of the Ni2–Ni4 pairs at 2.77 Å, half of the Ni1–Ni2 pairs at 2.84 Å, all of the Ni2–Ni3 pairs at 4.89 Å, all of the Ni1–Ni4 pairs at 4.89 Å and all of the Ni1–Ni1 pairs at 4.95 Å", "energy_meV_per_magnetic_atom": -3.4}, {"order": "parallel spins", "energy_meV_per_magnetic_atom": 0}]}, "structure": {"cell": {"a": 2.887, "b": 4.952, "c": 11.726, "alpha": 96.07, "beta": 95.25, "gamma": 90.74}, "sites": [["Li", "1a", 0, 0, 0], ["Li", "1a", 0.1697, 0.3991, 0.4061], ["Li", "1a", 0.3919, 0.7894, 0.8008], ["Li", "1a", 0.5888, 0.1955, 0.2036], ["Li", "1a", 0.7746, 0.5961, 0.603], ["Ni", "1a", 0.0906, 0.6961, 0.2031], ["Ni", "1a", 0.5142, 0.4967, 0.0023], ["Ni", "1a", 0.6649, 0.8943, 0.4042], ["Ni", "1a", 0.8815, 0.2964, 0.8014], ["Al", "1a", 0.2737, 0.0961, 0.6028], ["O", "1a", 0.0806, 0.022, 0.305], ["O", "1a", 0.1014, 0.37, 0.1015], ["O", "1a", 0.249, 0.7712, 0.5048], ["O", "1a", 0.2962, 0.4209, 0.7009], ["O", "1a", 0.4666, 0.1694, 0.9012], ["O", "1a", 0.5766, 0.5723, 0.3023], ["O", "1a", 0.6044, 0.8196, 0.1037], ["O", "1a", 0.7336, 0.2168, 0.5095], ["O", "1a", 0.8148, 0.9755, 0.696], ["O", "1a", 0.927, 0.6215, 0.9023]], "relaxed_in": "r²SCAN+U (U = 2.4 eV on Ni)", "starting_structure": "a guess, made by putting other elements into another crystal's structure, and relaxing or resizing it with learned potentials"}, "ground_state": {"method": "r²SCAN+U", "program": "dft", "energy_above_hull_meV_per_atom": 4}, "notes_on_the_results": {"notes": ["By their coarse meshes of k-points, the list's energies can be several meV off.", "Spins are parallel out to 2.77 Å, and opposed in half of the Ni1–Ni2 pairs at 2.84 Å and in half of the Ni1–Ni3 pairs at 2.84 Å. The spins form alternating (111) layers, 2.3 Å apart.", "This is the lowest state found from 38 collinear starts. The list's distances and energies, per Ni, are from rougher runs with fewer k-points, on the structure relaxed from parallel spins. With the full k-points, and relaxed only where that promised a gain, this state lies 4.0 meV per Ni below parallel spins. Relaxing this order promised next to no gain, so its structure is the one to which the parallel start relaxed. In rougher runs, whose k-points may differ, another magnetic order lies only 1.5 meV per Ni above the one that is given, and has a gap in r²SCAN+U that is about 0.3 eV wider. The list leaves out further states, from −3.3 up.", "The electrons with a U may settle in several states, and this is the lowest that a search found in this cell."]}}